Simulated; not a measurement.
{"formula": "Sr2Ge3O8", "space_group": "C2/m", "property": "relaxed structure and formation energy", "method": {"name": "r²SCAN", "program": "dft", "known_error": "On oxides and halides in our tests, it missed measured formation enthalpies by 0.07 eV per atom and volumes by 1% on average. Its competing phases and elements may have used any of our builds. Put on one zero, their energies agreed within 0.13 meV per atom in nine of ten, but about one magnetic run in fifty ended in another state."}, "notes": ["A learned potential took the relaxation's first steps, and DFT finished it. No distortion of lower symmetry was looked for, except any that an order of spins or orbitals brings, so the crystal may be unstable against one.", "The hull is built from a list of measured and predicted phases of these elements, in the same method. Most of those were relaxed by a learned potential and then loosely by DFT, which in a few left the potential's cell as it was.", "A label such as Ge1 counts that element's sites, in the structure's order.", "The formation energy is relative to fcc Sr (ferromagnetic in r²SCAN, unlike the real metal; the moments lower that metal by about 8 meV per Sr atom), diamond Ge and O₂ molecules.", "Our list of phases has no other structure of this formula, so none was compared.", "The gap in r²SCAN is typically 20 to 30% too narrow, by our tests."], "values": {"formation_energy_eV_per_atom": -2.311, "energy_above_hull_meV_per_atom": 51, "cohesive_energy_eV_per_atom": 5.23, "band_gap_eV": 3.51, "gap_is_direct": false, "least_direct_gap_eV": 3.87, "density_g_per_cm3": 5.27, "volume_Å3_per_atom": 12.64, "magnetic_order": "none", "dimensions_of_bonding": 3, "is_polar": false, "nearest_neighbours_Å": {"Ge–O": 1.86, "Sr–O": 2.4}, "neighbours": {"Sr": "6 O (3 at 2.40, 1 at 2.49 and 2 at 2.65 Å) [distorted SrO₆ trigonal prism; 1 more O at 3.26 Å]", "Ge1": "6 O (4 at 1.89 and 2 at 1.91 Å) [GeO₆ octahedron, angles 82 to 98°]", "Ge2": "6 O (2 at 1.86, 2 at 1.88 and 2 at 2.08 Å)", "O1": "3 Ge (1 at 1.91 and 2 at 2.08 Å) and 1 Sr at 2.49 Å", "O2": "2 Ge at 1.88 Å (97° apart) and 1 Sr at 2.40 Å", "O3": "2 Ge at 1.86 and 1.89 Å (103° apart) and 2 Sr at 2.40 and 2.65 Å"}, "shortest_distances_of_other_pairs_Å": {"Ge–Ge": 2.82, "Sr–Ge": 3.5, "Sr–Sr": 3.59}, "lowest_mixture_of_other_formulas": [{"formula": "SrGeO3", "space_group": "P-1", "share_of_atoms": 0.641, "formation_energy_eV_per_atom": -2.521, "structure_is_from": "the Materials Project"}, {"formula": "SrGe4O9", "space_group": "P321", "share_of_atoms": 0.359, "formation_energy_eV_per_atom": -2.076, "structure_is_from": "the Materials Project"}], "energy_above_that_mixture_meV_per_atom": 51}, "structure": {"cell": {"a": 11.768, "b": 5.973, "c": 4.969, "beta": 109.83}, "sites": [["Sr", "4i", 0.2778, 0, 0.8312], ["Ge", "2a", 0, 0, 0], ["Ge", "4h", 0, 0.2639, 0.5], ["O", "4i", 0.0936, 0, 0.3969], ["O", "4i", 0.3983, 0, 0.5256], ["O", "8j", 0.0904, 0.218, 0.8828]], "relaxed_in": "r²SCAN", "before_relaxation": {"source": "a calculated one from the Alexandria database", "space_group": "C2/m", "cell": {"a": 11.867, "b": 6.073, "c": 5.042, "beta": 110.01}, "sites": [["Sr", "4i", 0.2788, 0, 0.8314], ["Ge", "2a", 0, 0, 0], ["Ge", "4h", 0, 0.2643, 0.5], ["O", "4i", 0.0946, 0, 0.3968], ["O", "4i", 0.3975, 0, 0.5245], ["O", "8j", 0.0916, 0.2177, 0.8831]]}}, "notes_on_the_results": {"notes": ["Through its 6 O, Sr shares edges with 2 Sr and 3 Ge, and corners with 7 Ge. Through its 6 O, Ge1 shares edges with 2 Sr and 4 Ge, and corners with 6 Sr. Through its 6 O, Ge2 shares edges with 2 Sr and 4 Ge, and corners with 4 Sr.", "The relaxed crystal is itself among the listed phases, one from Alexandria.", "No moments survive from a start with parallel spins.", "The band gap is indirect, from the zone-boundary point k = (1, 0, −0.5) to Γ. The least direct gap lies at Γ. Here k is in the reciprocal axes of the conventional cell."]}, "run_times": {"relaxation_and_ground_state": ["The learned potential PET-MAD, first guess at the structure, which DFT may not use (13 atoms): 12 s on 4 vCPUs (AMD EPYC).", "r²SCAN single point, 2 runs (13 atoms): 24 s (60 k-points, spin-polarised) and 26 s (256 k-points) on 4 vCPUs (Intel Xeon).", "r²SCAN relaxation (13 atoms, 60 k-points, 5 steps): 8 s on 4 vCPUs (Intel Xeon 6975P-C).", "r²SCAN single point with band energies, 2 runs (13 atoms, 60 k-points): 19 s (bands at 116 k-points) and 23 s (bands at 20 k-points) on 4 vCPUs.", "Together these used 7.5 vCPU-minutes."]}}